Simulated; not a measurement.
{"material": "amorphous SiO₂/largely crystalline HfO₂ with an oxide layer of 50% Al and 50% W", "family": "dipole layers between amorphous silica and largely crystalline hafnia", "design": {"dopant": "Al", "codopant": "W", "share": 50}, "added_cations_1e14_per_cm2": {"Al": 3.63, "W": 3.63}, "method": "Learned potentials made this structure. NEP89 quenched the two films, and PET-MAD relaxed them, and then, with every mass set to 25 u, melted the middle of the stack at 5000 K, held it at 3200 K for 4.5 ps, cooled it to 1400 K in 9 ps and then to 100 K, and relaxed it. r²SCAN at 500 eV (PAW, Γ point, dipole correction) then relaxed it for up to 12 steps, towards 0.12 eV/Å. Atoms tagged 0 stayed where the potentials put them, and those tagged 2 moved as one body. The undoped stacks' and crystalline oxides' values were calculated beforehand in the DFT code, with the same PAW files. A threshold shift is the vacuum step of a blank, which is the same stack with a layer of HfO₂, less this stack's.", "check_against_measurements": "This method missed its check: for six elements, differences between mean shifts were 0.32 V off, where 0.25 was allowed and predicting no change gives 0.44. That supports a large change's direction, and not its size. The other quantities are unchecked. Measured with Al alone, in other stacks: +40 mV for each 10¹⁴/cm² (Suarez-Segovia et al., IEEE Electron Device Letters), and +0.12 V for 0.56 nm of its oxide (Zheng et al., IEEE Transactions on Electron Devices, 2022). No measured shift was compared for W.", "limits": "There is no silicon channel, gate metal or fixed charge, and the layer was put at the interface by hand. The potentials have no explicit long-range electrostatics. PET-MAD's energies favour large dipoles more than r²SCAN's do, so it probably exaggerates differences between layers. The slab's free faces can set its gap. The melt's height is fixed by an assumed volume for each oxide, which the added thickness mostly repeats.", "note": "This is one small glass. Its step scatters from glass to glass by 0.6 to 1.2 V, depending on the layer, so only the mean of many is a prediction. A state's shares are as the DFT code divides it among the atoms, and another division would give other shares.", "zero_of_the_shifts": "The blank only adds HfO₂ to HfO₂, which should shift nothing, yet its vacuum step lies 0.26 ± 0.05 V from that of the stack with no layer, for an unknown cause. So the zero of these shifts is unsure by about that much, and those from the blank were mostly more negative than the measured ones.", "threshold_shift_of_all_cells_V": {"mean": 0.095, "standard_error": 0.073, "cells": 124, "mean_from_the_stack_with_no_layer": 0.362}, "r2SCAN": {"vacuum_step_hafnia_less_silica_eV": -1.757, "slab_gap_eV": 3.33, "highest_filled_state_shares": {"Si": 0.0, "O": 0.93, "Hf": 0.05, "Al": 0.01, "W": 0.01}, "lowest_empty_state_shares": {"Si": 0.01, "O": 0.38, "Hf": 0.05, "Al": 0.0, "W": 0.55}, "threshold_shift_V": 0.13, "largest_force_left_eV_per_angstrom": 0.096, "dopants": {"Al": {"effective_coordination_number": 3.89, "oxygen_bond_angstrom": 1.754, "share_of_its_oxygens_on_Si": 0.36, "share_of_its_oxygens_on_Hf": 0.21}, "W": {"effective_coordination_number": 4.49, "oxygen_bond_angstrom": 1.825, "share_of_its_oxygens_on_Si": 0.33, "share_of_its_oxygens_on_Hf": 0.22}}, "Si_O_Si_bridges": 42, "oxygens_on_one_Si": 12, "O_O_bonds": 0}, "structure_from_the_learned_potentials": {"cell_angstrom": [10.5, 10.5, 30.0], "elements": "Si Si O O Si O O Si O Si Si Si O O O O Si Si O O O O Si O O O O O Si O Si O O O O O Si O Si O Si O O O O O O O O O Si O Si Si Si Si O Si O O O O O Si Si O O O O O O Si O O O O O O Hf O O O O O Hf O O Hf O Hf O O Hf O O O Hf Hf O Hf Hf O O Hf O O O O Hf Hf O Hf Hf Hf O O O O Hf O O O O O O O Hf O Hf Hf O O Hf O O O O Hf Hf Hf O Hf O O Al W O O O O O O W W O O Al O W O Al O O O Al O O O O O", "tags": "10011110111001011101001010100101101010011100011111101000111000010011101011221221211222222111112112122221121222212121111222111111212221212121112211111111111111111111111111", "positions_angstrom": [[6.505, 3.194, 12.505], [10.06, 7.42, 6.492], [2.42, 7.739, 7.631], [3.561, 8.105, 9.961], [2.52, 1.113, 12.219], [0.664, 3.456, 9.671], [6.32, 5.599, 10.349], [6.4, 3.985, 7.039], [5.567, 10.138, 10.772], [1.149, 6.811, 17.092], [9.063, 0.751, 11.932], [7.18, 6.887, 6.186], [9.618, 8.591, 7.544], [3.908, 0.47, 12.651], [2.889, 2.609, 8.555], [4.336, 8.466, 12.415], [10.196, 3.633, 10.95], [7.432, 4.442, 9.901], [6.654, 5.325, 6.096], [0.289, 4.547, 12.16], [2.307, 5.9, 5.835], [6.117, 7.909, 5.455], [4.946, 5.128, 11.169], [0.992, 3.598, 7.029], [4.22, 4.094, 10.172], [8.722, 7.001, 5.626], [10.208, 9.399, 15.437], [6.251, 1.048, 8.603], [8.091, 9.01, 7.909], [5.409, 4.378, 12.529], [3.432, 8.661, 8.481], [2.362, 1.153, 10.611], [1.183, 7.907, 18.292], [0.709, 1.144, 8.476], [7.009, 3.236, 10.946], [4.889, 4.062, 7.608], [0.282, 5.176, 13.654], [2.571, 5.163, 8.309], [4.986, 8.916, 6.08], [1.728, 8.005, 11.897], [1.688, 0.273, 9.428], [0.861, 9.585, 10.111], [0.806, 8.001, 5.588], [0.138, 6.085, 7.253], [6.625, 2.439, 6.458], [6.17, 9.857, 13.462], [7.895, 0.847, 10.838], [0.145, 6.773, 13.739], [9.926, 2.113, 11.561], [8.98, 4.569, 10.353], [3.284, 7.676, 11.482], [2.778, 10.134, 8.474], [0.783, 9.347, 11.71], [1.266, 2.675, 8.364], [3.678, 4.028, 8.675], [6.469, 0.862, 6.978], [3.772, 6.15, 11.597], [5.035, 9.924, 12.282], [6.04, 1.663, 12.75], [7.447, 4.266, 8.238], [7.717, 10.283, 6.922], [4.834, 8.659, 7.687], [3.55, 8.438, 5.394], [6.809, 0.159, 9.888], [1.484, 5.181, 7.083], [7.299, 7.582, 7.672], [9.381, 4.685, 14.437], [7.681, 9.391, 9.389], [2.453, 9.923, 15.26], [5.354, 0.035, 6.053], [10.283, 2.084, 19.742], [2.321, 7.546, 6.016], [4.159, 5.435, 14.538], [6.04, 9.489, 19.761], [3.546, 4.423, 24.555], [5.991, 7.917, 24.603], [4.649, 2.74, 18.014], [6.311, 6.165, 22.791], [7.428, 0.917, 23.071], [4.809, 1.084, 20.198], [3.59, 6.162, 22.594], [2.328, 1.078, 21.027], [2.298, 8.187, 21.036], [8.844, 9.665, 22.594], [7.428, 4.416, 23.077], [8.798, 7.917, 24.552], [3.545, 0.918, 24.546], [2.179, 7.914, 23.072], [5.986, 0.913, 24.596], [0.724, 3.735, 18.829], [7.729, 0.889, 20.887], [5.272, 7.864, 15.429], [8.505, 2.741, 20.408], [10.16, 9.736, 19.726], [8.792, 0.919, 24.547], [4.857, 4.339, 20.089], [9.727, 9.02, 17.841], [10.092, 6.165, 24.18], [7.319, 7.625, 21.045], [2.179, 4.416, 23.077], [4.844, 9.663, 24.174], [6.31, 2.667, 22.788], [1.064, 9.666, 22.793], [1.902, 6.634, 19.916], [0.462, 1.71, 14.717], [5.99, 4.412, 24.606], [5.484, 1.959, 15.339], [8.838, 2.67, 22.594], [4.842, 6.164, 24.182], [2.176, 0.917, 23.075], [3.589, 2.673, 22.596], [8.724, 6.153, 20.274], [7.431, 7.915, 23.076], [3.605, 2.637, 20.18], [1.06, 6.164, 22.785], [10.007, 3.596, 16.934], [0.098, 6.617, 20.449], [8.724, 7.757, 18.953], [6.021, 4.215, 18.217], [8.796, 4.423, 24.552], [3.592, 9.663, 22.59], [1.059, 2.666, 22.785], [2.156, 2.306, 18.769], [4.716, 5.562, 17.222], [1.996, 4.479, 20.403], [9.437, 4.427, 19.466], [1.227, 0.501, 19.467], [8.073, 10.208, 18.307], [10.091, 9.664, 24.182], [5.592, 6.123, 20.666], [0.741, 7.913, 24.602], [0.735, 0.917, 24.604], [4.841, 2.666, 24.181], [2.83, 9.916, 19.023], [0.739, 4.413, 24.602], [7.516, 4.495, 21.067], [3.548, 7.916, 24.545], [4.012, 9.433, 20.427], [10.09, 2.666, 24.179], [8.069, 9.435, 20.26], [1.418, 4.523, 14.585], [6.169, 0.712, 18.649], [6.315, 9.664, 22.783], [8.838, 6.167, 22.594], [4.221, 1.693, 16.585], [0.998, 0.235, 15.621], [8.483, 0.845, 13.429], [2.637, 1.998, 15.907], [7.338, 4.47, 16.585], [1.415, 10.49, 12.687], [4.299, 7.349, 19.936], [6.791, 5.87, 19.113], [4.154, 6.518, 15.828], [8.673, 3.64, 15.753], [7.406, 3.218, 13.903], [2.387, 2.512, 12.934], [6.668, 8.763, 14.806], [2.379, 7.04, 16.047], [6.888, 1.183, 14.436], [8.224, 1.898, 15.799], [1.897, 2.86, 14.545], [0.609, 0.26, 17.429], [7.049, 10.28, 15.621], [1.476, 5.467, 17.952], [9.693, 7.696, 14.845], [10.173, 7.091, 16.487], [4.921, 0.254, 17.291], [8.015, 7.759, 14.692], [7.188, 2.63, 18.849], [9.703, 9.702, 11.963]]}, "structure_after_r2SCAN": {"cell_angstrom": [10.5, 10.5, 30.0], "elements": "Si Si O O Si O O Si O Si Si Si O O O O Si Si O O O O Si O O O O O Si O Si O O O O O Si O Si O Si O O O O O O O O O Si O Si Si Si Si O Si O O O O O Si Si O O O O O O Si O O O O O O Hf O O O O O Hf O O Hf O Hf O O Hf O O O Hf Hf O Hf Hf O O Hf O O O O Hf Hf O Hf Hf Hf O O O O Hf O O O O O O O Hf O Hf Hf O O Hf O O O O Hf Hf Hf O Hf O O Al W O O O O O O W W O O Al O W O Al O O O Al O O O O O", "tags": "10011110111001011101001010100101101010011100011111101000111000010011101011221221211222222111112112122221121222212121111222111111212221212121112211111111111111111111111111", "positions_angstrom": [[6.474, 3.257, 12.489], [10.06, 7.42, 6.492], [2.42, 7.739, 7.631], [3.569, 8.177, 9.978], [2.479, 1.202, 12.207], [0.666, 3.476, 9.666], [6.306, 5.636, 10.326], [6.4, 3.985, 7.039], [5.595, 10.204, 10.821], [0.888, 7.145, 17.092], [9.063, 0.82, 11.91], [7.18, 6.887, 6.186], [9.618, 8.591, 7.544], [3.867, 0.57, 12.658], [2.889, 2.609, 8.555], [4.335, 8.553, 12.43], [10.188, 3.696, 10.93], [7.419, 4.481, 9.887], [6.654, 5.325, 6.096], [0.226, 4.658, 12.127], [2.307, 5.9, 5.835], [6.117, 7.909, 5.455], [4.931, 5.174, 11.148], [0.992, 3.598, 7.029], [4.214, 4.111, 10.171], [8.722, 7.001, 5.626], [10.034, 9.569, 15.161], [6.251, 1.048, 8.603], [8.091, 9.01, 7.909], [5.375, 4.437, 12.528], [3.432, 8.661, 8.481], [2.352, 1.162, 10.6], [0.853, 8.241, 18.28], [0.709, 1.144, 8.476], [6.991, 3.288, 10.94], [4.889, 4.062, 7.608], [0.183, 5.343, 13.598], [2.571, 5.163, 8.309], [4.986, 8.916, 6.08], [1.751, 8.085, 11.941], [1.688, 0.273, 9.424], [0.858, 9.603, 10.132], [0.806, 8.001, 5.588], [0.138, 6.085, 7.253], [6.625, 2.439, 6.458], [6.079, 9.98, 13.552], [7.931, 0.902, 10.78], [0.002, 6.939, 13.655], [9.92, 2.187, 11.568], [8.968, 4.608, 10.317], [3.296, 7.745, 11.497], [2.778, 10.134, 8.474], [0.775, 9.4, 11.735], [1.266, 2.675, 8.364], [3.678, 4.028, 8.675], [6.469, 0.862, 6.978], [3.774, 6.217, 11.535], [5.006, 10.03, 12.311], [6.047, 1.723, 12.731], [7.447, 4.266, 8.238], [7.717, 10.283, 6.922], [4.834, 8.659, 7.687], [3.55, 8.438, 5.394], [6.818, 0.179, 9.889], [1.484, 5.181, 7.083], [7.299, 7.582, 7.672], [9.291, 4.857, 14.4], [7.664, 9.392, 9.39], [2.28, 10.179, 15.294], [5.354, 0.035, 6.053], [9.975, 2.397, 19.668], [2.321, 7.546, 6.016], [3.909, 6.083, 14.215], [5.689, 9.831, 19.767], [3.169, 4.747, 24.502], [5.614, 8.242, 24.55], [4.551, 2.883, 17.852], [5.934, 6.49, 22.738], [7.05, 1.242, 23.018], [4.436, 1.42, 20.188], [3.213, 6.487, 22.542], [1.928, 1.368, 20.976], [1.946, 8.531, 20.985], [8.467, 9.989, 22.541], [7.051, 4.741, 23.024], [8.421, 8.242, 24.499], [3.168, 1.243, 24.493], [1.802, 8.239, 23.02], [5.609, 1.237, 24.543], [0.422, 4.045, 18.789], [7.382, 1.225, 20.852], [5.113, 8.155, 15.635], [8.207, 3.063, 20.358], [9.816, 10.081, 19.631], [8.415, 1.244, 24.494], [4.509, 4.615, 19.947], [9.323, 9.358, 17.782], [9.715, 6.49, 24.127], [6.964, 7.926, 20.984], [1.802, 4.741, 23.024], [4.467, 9.988, 24.122], [5.932, 2.992, 22.736], [0.687, 9.99, 22.74], [1.547, 6.957, 19.904], [0.341, 1.942, 14.636], [5.613, 4.737, 24.554], [5.432, 1.972, 15.257], [8.461, 2.995, 22.542], [4.464, 6.488, 24.13], [1.799, 1.242, 23.022], [3.212, 2.998, 22.543], [8.385, 6.476, 20.217], [7.054, 8.239, 23.023], [3.229, 2.96, 20.243], [0.683, 6.489, 22.733], [9.822, 3.855, 16.913], [-0.264, 6.976, 20.426], [8.377, 8.078, 18.892], [5.752, 4.468, 18.092], [8.419, 4.747, 24.5], [3.215, 9.987, 22.537], [0.682, 2.99, 22.732], [1.891, 2.646, 18.742], [4.443, 5.612, 16.901], [1.656, 4.793, 20.436], [9.15, 4.751, 19.462], [0.906, 0.811, 19.344], [7.712, 10.546, 18.303], [9.714, 9.989, 24.129], [5.26, 6.396, 20.559], [0.364, 8.238, 24.55], [0.358, 1.242, 24.551], [4.464, 2.99, 24.128], [2.528, 10.243, 18.95], [0.362, 4.738, 24.55], [7.15, 4.824, 21.004], [3.171, 8.241, 24.492], [3.665, 9.747, 20.376], [9.713, 2.99, 24.126], [7.704, 9.764, 20.224], [1.346, 4.72, 14.513], [5.821, 1.076, 18.638], [5.938, 9.988, 22.73], [8.461, 6.492, 22.541], [4.088, 1.838, 16.452], [0.749, 0.399, 15.491], [8.456, 0.918, 13.4], [2.563, 2.287, 15.811], [7.153, 4.643, 16.501], [1.376, 10.58, 12.701], [3.949, 7.636, 19.887], [6.439, 6.166, 18.998], [3.902, 6.836, 15.72], [8.513, 3.829, 15.692], [7.374, 3.314, 13.882], [2.317, 2.625, 12.863], [6.547, 8.872, 14.877], [2.151, 7.357, 16.08], [6.894, 1.255, 14.446], [8.155, 2.06, 15.803], [1.8, 3.046, 14.453], [0.283, 0.497, 17.289], [7.153, 10.343, 15.634], [1.196, 5.804, 17.97], [9.498, 7.836, 14.744], [9.933, 7.357, 16.428], [4.712, 0.415, 17.246], [7.814, 7.793, 14.628], [6.939, 2.948, 18.81], [9.693, 9.768, 11.968]]}, "run_times": ["melt and quench of 2 cells with the learned potential PET-MAD, 64 runs (170 atoms): 2,884 to 5,459 s each on 4 vCPUs (AMD EPYC).", "r²SCAN relaxation, 127 runs (170 atoms): 126 to 1,342 s each on 16 vCPUs (AMD EPYC, Intel Xeon).", "HSE06 single point, 4 runs (170 atoms): 478 to 1,537 s each on 16 vCPUs (AMD EPYC, Intel Xeon)."]}